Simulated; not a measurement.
{"series": "Wet etching by HF, with 3 further water molecules: PO(OH)₂ bound to a bridge", "what_changes": "the group that leaves", "about": "These values are gathered from the members' own records, and the series may have further members that aren't given here. A pair of members is compared in the methods that have both. The methods disagree on it if two put it in opposite orders, each by more than any stated margin, and it's otherwise too close to tell if one is within that margin. Signs are counted likewise. A percentage is null where the mean size is within the margin. Agreement between methods doesn't show that they're right.", "quantities": [{"quantity": "the free-energy barrier at 25 °C, in kJ/mol, as the largest rise from the separate reactants, their complex or an intermediate", "methods_and_checks": ["Each cluster is a free molecule, whose name gives the bond that breaks after a dash, or as atoms 1 and 2 of its SMILES, and one step's rate isn't a film's etch rate. The functionals' values are def2-TZVPD single points by PySCF 2.15.1, in SMD water unless another continuum is named, on B3LYP-D4's structures, which a learned potential proposed, and with B3LYP-D4's vibrations. Any CCSD(T) is Psi4 1.11's DLPNO, with MP2's correction to the basis limit and ωB97M-V's solvation. The separate reactants are the cluster alone, and the etchant with its waters, each at 1 mol/L but for water, which is pure. Every method's barrier is along the path whose top is the lowest found by ωB97M-V, though it may start from a minimum beside that path, and every method's highest free energy is on that same path, which needn't be the lowest by the other methods. These calculations missed their check against measurements. ωB97M-V's barriers are 13 kJ/mol (17%) off on average for molecules in water, and order 49 of 53 clearly different pairs rightly, but its differences are about as far off as the measured ones are large. Against films' etch rates it's 27 kJ/mol (30%) off for Si, Ge and their compounds, and 44 (54%) too low for metals' oxides. It orders only 24 of 35 clear pairs of films rightly, and wrongly makes nitride faster than silica in dilute HF, and Ge slower than Si in H₂O₂."], "members": [{"member": "PO(OH)₂–OSi(OH)₃", "note": "Associative.", "ωB97M-V": 119.3, "PBE0-D3(BJ)": 122.0, "r²SCAN-D4": 112.6, "LC-ωPBE-D3(BJ)": 123.3, "ωB97M-V in C-PCM": 120.5}, {"member": "PO(OH)₂–OPO(OH)₂", "note": "Associative.", "ωB97M-V": 79.8, "PBE0-D3(BJ)": 89.0, "r²SCAN-D4": 84.4, "LC-ωPBE-D3(BJ)": 84.2, "ωB97M-V in C-PCM": 78.4}], "agreement": {"margin": 4.0, "all methods": {"on_each_member's_sign": {"agree": 2, "disagree": 0}, "on_each_pair's_order": {"agree": 1, "disagree": 0}}, "PBE0-D3(BJ) against ωB97M-V": {"on_each_member's_sign": {"agree": 2, "disagree": 0}, "on_each_pair's_order": {"agree": 1, "disagree": 0}, "mean_difference": 5.95, "mean_absolute_difference_as_percent_of_the_mean_size": 6.0, "mean_absolute_difference_in_changes_between_members_as_percent_of_their_mean_size": 16.5}, "r²SCAN-D4 against ωB97M-V": {"on_each_member's_sign": {"agree": 2, "disagree": 0}, "on_each_pair's_order": {"agree": 1, "disagree": 0}, "mean_difference": -1.05, "mean_absolute_difference_as_percent_of_the_mean_size": 5.7, "mean_absolute_difference_in_changes_between_members_as_percent_of_their_mean_size": 28.6}, "LC-ωPBE-D3(BJ) against ωB97M-V": {"on_each_member's_sign": {"agree": 2, "disagree": 0}, "on_each_pair's_order": {"agree": 1, "disagree": 0}, "mean_difference": 4.2, "mean_absolute_difference_as_percent_of_the_mean_size": 4.2, "mean_absolute_difference_in_changes_between_members_as_percent_of_their_mean_size": 1.0}, "ωB97M-V in C-PCM against ωB97M-V": {"on_each_member's_sign": {"agree": 2, "disagree": 0}, "on_each_pair's_order": {"agree": 1, "disagree": 0}, "mean_difference": -0.1, "mean_absolute_difference_as_percent_of_the_mean_size": 1.3, "mean_absolute_difference_in_changes_between_members_as_percent_of_their_mean_size": 6.6}}}, {"quantity": "the path's highest free energy above the separate reactants at 25 °C, in kJ/mol", "methods_and_checks": ["Each cluster is a free molecule, whose name gives the bond that breaks after a dash, or as atoms 1 and 2 of its SMILES, and one step's rate isn't a film's etch rate. The functionals' values are def2-TZVPD single points by PySCF 2.15.1, in SMD water unless another continuum is named, on B3LYP-D4's structures, which a learned potential proposed, and with B3LYP-D4's vibrations. Any CCSD(T) is Psi4 1.11's DLPNO, with MP2's correction to the basis limit and ωB97M-V's solvation. The separate reactants are the cluster alone, and the etchant with its waters, each at 1 mol/L but for water, which is pure. Every method's barrier is along the path whose top is the lowest found by ωB97M-V, though it may start from a minimum beside that path, and every method's highest free energy is on that same path, which needn't be the lowest by the other methods. These calculations missed their check against measurements. ωB97M-V's barriers are 13 kJ/mol (17%) off on average for molecules in water, and order 49 of 53 clearly different pairs rightly, but its differences are about as far off as the measured ones are large. Against films' etch rates it's 27 kJ/mol (30%) off for Si, Ge and their compounds, and 44 (54%) too low for metals' oxides. It orders only 24 of 35 clear pairs of films rightly, and wrongly makes nitride faster than silica in dilute HF, and Ge slower than Si in H₂O₂."], "members": [{"member": "PO(OH)₂–OSi(OH)₃", "ωB97M-V": 104.6, "PBE0-D3(BJ)": 99.4, "r²SCAN-D4": 90.3, "LC-ωPBE-D3(BJ)": 107.9, "ωB97M-V in C-PCM": 107.0}, {"member": "PO(OH)₂–OPO(OH)₂", "ωB97M-V": 60.4, "PBE0-D3(BJ)": 58.5, "r²SCAN-D4": 50.9, "LC-ωPBE-D3(BJ)": 61.9, "ωB97M-V in C-PCM": 73.7}], "agreement": {"margin": 4.0, "all methods": {"on_each_member's_sign": {"agree": 2, "disagree": 0}, "on_each_pair's_order": {"agree": 1, "disagree": 0}}, "PBE0-D3(BJ) against ωB97M-V": {"on_each_member's_sign": {"agree": 2, "disagree": 0}, "on_each_pair's_order": {"agree": 1, "disagree": 0}, "mean_difference": -3.55, "mean_absolute_difference_as_percent_of_the_mean_size": 4.3, "mean_absolute_difference_in_changes_between_members_as_percent_of_their_mean_size": 7.5}, "r²SCAN-D4 against ωB97M-V": {"on_each_member's_sign": {"agree": 2, "disagree": 0}, "on_each_pair's_order": {"agree": 1, "disagree": 0}, "mean_difference": -11.9, "mean_absolute_difference_as_percent_of_the_mean_size": 14.4, "mean_absolute_difference_in_changes_between_members_as_percent_of_their_mean_size": 10.9}, "LC-ωPBE-D3(BJ) against ωB97M-V": {"on_each_member's_sign": {"agree": 2, "disagree": 0}, "on_each_pair's_order": {"agree": 1, "disagree": 0}, "mean_difference": 2.4, "mean_absolute_difference_as_percent_of_the_mean_size": 2.9, "mean_absolute_difference_in_changes_between_members_as_percent_of_their_mean_size": 4.1}, "ωB97M-V in C-PCM against ωB97M-V": {"on_each_member's_sign": {"agree": 2, "disagree": 0}, "on_each_pair's_order": {"agree": 1, "disagree": 0}, "mean_difference": 7.85, "mean_absolute_difference_as_percent_of_the_mean_size": 9.5, "mean_absolute_difference_in_changes_between_members_as_percent_of_their_mean_size": 24.7}}}, {"quantity": "the free energy of the whole reaction with the neutral reagent, between separate molecules with no explicit water at 25 °C, in kJ/mol", "methods_and_checks": ["Each cluster is a free molecule, whose name gives the bond that breaks after a dash, or as atoms 1 and 2 of its SMILES, and one step's rate isn't a film's etch rate. The functionals' values are def2-TZVPD single points by PySCF 2.15.1, in SMD water unless another continuum is named, on B3LYP-D4's structures, which a learned potential proposed, and with B3LYP-D4's vibrations. Any CCSD(T) is Psi4 1.11's DLPNO, with MP2's correction to the basis limit and ωB97M-V's solvation. The separate reactants are the cluster alone, and the etchant with its waters, each at 1 mol/L but for water, which is pure.", "Against eight measured equilibria, ωB97M-V's net reactions are 28 kJ/mol (109%) too favourable for the four in which HF replaces a borate's OH, and 6 (47%) off on average for the rest.", "Against the NBS tables (Wagman et al., J. Phys. Chem. Ref. Data 11, Suppl. 2, 1982), ωB97M-V in SMD hydrates a lone HF 14 kJ/mol (43%) too weakly, and a water 4 kJ/mol (16%) too strongly, which by itself makes the side with HF too high."], "members": [{"member": "PO(OH)₂–OSi(OH)₃", "ωB97M-V": -16.0, "PBE0-D3(BJ)": -13.6, "r²SCAN-D4": -19.7, "LC-ωPBE-D3(BJ)": -12.0, "CCSD(T)": -13.4, "ωB97M-V in C-PCM": -10.0}, {"member": "PO(OH)₂–OPO(OH)₂", "ωB97M-V": -36.3, "PBE0-D3(BJ)": -32.7, "r²SCAN-D4": -38.3, "LC-ωPBE-D3(BJ)": -32.3, "CCSD(T)": -33.8, "ωB97M-V in C-PCM": -29.7}], "agreement": {"margin": 4.0, "all methods": {"on_each_member's_sign": {"agree": 2, "disagree": 0}, "on_each_pair's_order": {"agree": 1, "disagree": 0}}, "PBE0-D3(BJ) against ωB97M-V": {"on_each_member's_sign": {"agree": 2, "disagree": 0}, "on_each_pair's_order": {"agree": 1, "disagree": 0}, "mean_difference": 3.0, "mean_absolute_difference_as_percent_of_the_mean_size": 11.5, "mean_absolute_difference_in_changes_between_members_as_percent_of_their_mean_size": 5.9}, "r²SCAN-D4 against ωB97M-V": {"on_each_member's_sign": {"agree": 2, "disagree": 0}, "on_each_pair's_order": {"agree": 1, "disagree": 0}, "mean_difference": -2.85, "mean_absolute_difference_as_percent_of_the_mean_size": 10.9, "mean_absolute_difference_in_changes_between_members_as_percent_of_their_mean_size": 8.4}, "LC-ωPBE-D3(BJ) against ωB97M-V": {"on_each_member's_sign": {"agree": 2, "disagree": 0}, "on_each_pair's_order": {"agree": 1, "disagree": 0}, "mean_difference": 4.0, "mean_absolute_difference_as_percent_of_the_mean_size": 15.3, "mean_absolute_difference_in_changes_between_members_as_percent_of_their_mean_size": 0.0}, "CCSD(T) against ωB97M-V": {"on_each_member's_sign": {"agree": 2, "disagree": 0}, "on_each_pair's_order": {"agree": 1, "disagree": 0}, "mean_difference": 2.55, "mean_absolute_difference_as_percent_of_the_mean_size": 9.8, "mean_absolute_difference_in_changes_between_members_as_percent_of_their_mean_size": 0.5}, "ωB97M-V in C-PCM against ωB97M-V": {"on_each_member's_sign": {"agree": 2, "disagree": 0}, "on_each_pair's_order": {"agree": 1, "disagree": 0}, "mean_difference": 6.3, "mean_absolute_difference_as_percent_of_the_mean_size": 24.1, "mean_absolute_difference_in_changes_between_members_as_percent_of_their_mean_size": 3.0}}}]}